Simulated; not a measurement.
{"material": "amorphous Ba₀.₆Ca₀.₄O₁ on GaN", "family": "amorphous insulators on GaN and silicon carbide", "design": {"channel": "GaN", "host": "Ba", "guest": "Ca", "share": 0.4, "nitrogen": 0}, "what": "one periodic stack of amorphous Ba₀.₆Ca₀.₄O₁ and GaN(0001), with two interfaces", "formula": "Ba30Ca20Ga120H18N120O59", "method": "Quenched from the melt with the learned potential PET-MAD, and partly relaxed in r²SCAN with the channel's inner planes held. The barriers use this stack's line-up, HSE06 edges for the channel, and dielectric-dependent PBE0 edges for the vibrating glass. The channel is two mirrored halves, whose backs are capped with hydrogen and face each other across a gap.", "check_against_measurements": {"summary": "Barriers for holes were compared with 18 photoemission values from three groups, mostly of simple oxides on GaN. A change of insulator within one group's values was 0.63 eV off, against 1.03 eV for predicting no change, but among the metal oxides alone it was hardly better than predicting no change. Barriers for electrons failed the same check (1.6 eV off, no better than no change), and oxynitrides, the interface's own dipole and the other properties are unchecked.", "properties": {"barrier for holes": {"bar": "missed, with an error in a change of 0.63 eV, where 0.5 was allowed and predicting no change gives 1.03", "least_change_taken_as_resolved": "0.65 eV"}}, "failed": {"barrier for electrons": "an error in a change of 1.63 eV, against a bar of 0.50 and 1.60 for predicting no change"}}, "known_limit": "Against 12 measured cases on GaN and SiC, ten of this method's conduction edges were within about 0.8 eV, as often high as low. MgO's was about 3 eV too low, and that of an oxide of Al and Ti 1.5 eV too high. So a change in the barrier for electrons between insulators was no better than predicting none.", "caveats": ["By our own rule, a cell is partly crystallised if its cations' strongest Bragg peak is over half a perfect crystal's. Glassy ones have 0.15 to 0.4 of it, and some lie between.", "The hybrid's gaps of these glasses can miss those of real films by about 2 eV either way. Silica's is 9.9 eV against a measured 8.9 (Afanas'ev and Stesmans, 2000), and MgO's barriers on GaN are 2.3 eV for holes and 0.1 for electrons, against a measured 1.2 and 2.8 (Supardan and colleagues, 2019)."], "quench_ps": 13.8, "partly_crystallised": false, "strongest_bragg_peak_of_the_cations": 0.339, "barriers_ev": {"electrons": 1.298, "holes": -0.229}, "r2scan_gap_at_one_k_point_ev": 1.067, "largest_force_left_ev_angstrom": 0.218, "structure_from_learned_potential": {"lattice_angstrom": [[9.567, 5.524, 0.0], [-9.567, 5.524, 0.0], [0.0, 0.0, 54.643]], "sites_fractional": [["Ga", 0.0274, 0.5108, 0.5135], ["Ga", 0.168, 0.8402, 0.5054], ["Ga", 0.9976, 0.0041, 0.5154], ["Ga", 0.1773, 0.337, 0.5157], ["Ga", 0.3208, 0.6593, 0.5157], ["Ga", 0.3332, 0.1759, 0.5055], ["Ga", 0.5023, 0.5222, 0.5134], ["Ga", 0.6486, 0.8102, 0.5133], ["Ga", 0.5019, 0.0007, 0.5156], ["Ga", 0.6697, 0.3379, 0.5168], ["Ga", 0.8437, 0.6635, 0.5153], ["Ga", 0.8342, 0.1725, 0.5163], ["N", 0.1729, 0.6789, 0.4987], ["N", 0.3378, 0.0085, 0.5016], ["N", 0.1621, 0.1663, 0.5008], ["N", 0.3314, 0.5035, 0.5011], ["N", 0.4914, 0.8294, 0.5027], ["N", 0.5027, 0.3455, 0.5033], ["N", 0.681, 0.6653, 0.5006], ["N", 0.8225, 0.9939, 0.5046], ["N", 0.6659, 0.1698, 0.5033], ["N", 0.8455, 0.4974, 0.5035], ["N", 1.0, 0.8389, 0.502], ["N", 0.0072, 0.3333, 0.503], ["Ga", 0.1673, 0.6655, 0.464], ["Ga", 0.3363, 0.001, 0.4644], ["Ga", 0.163, 0.1669, 0.4651], ["Ga", 0.3325, 0.5002, 0.4659], ["Ga", 0.4981, 0.8322, 0.4667], ["Ga", 0.5045, 0.3385, 0.4658], ["Ga", 0.669, 0.6669, 0.4655], ["Ga", 0.8308, 0.9993, 0.4674], ["Ga", 0.6675, 0.1676, 0.4672], ["Ga", 0.8353, 0.4995, 0.4671], ["Ga", 0.9965, 0.8336, 0.4655], ["Ga", 0.0006, 0.3326, 0.4668], ["N", 0.0, 0.5, 0.4542], ["N", 0.1667, 0.8333, 0.4542], ["N", 0.0, 0.0, 0.4542], ["N", 0.1667, 0.3333, 0.4542], ["N", 0.3333, 0.6667, 0.4542], ["N", 0.3333, 0.1667, 0.4542], ["N", 0.5, 0.5, 0.4542], ["N", 0.6667, 0.8333, 0.4542], ["N", 0.5, 0.0, 0.4542], ["N", 0.6667, 0.3333, 0.4542], ["N", 0.8333, 0.6667, 0.4542], ["N", 0.8333, 0.1667, 0.4542], ["Ga", 0.0, 0.5, 0.4184], ["Ga", 0.1667, 0.8333, 0.4184], ["Ga", 0.0, 0.0, 0.4184], ["Ga", 0.1667, 0.3333, 0.4184], ["Ga", 0.3333, 0.6667, 0.4184], ["Ga", 0.3333, 0.1667, 0.4184], ["Ga", 0.5, 0.5, 0.4184], ["Ga", 0.6667, 0.8333, 0.4184], ["Ga", 0.5, 0.0, 0.4184], ["Ga", 0.6667, 0.3333, 0.4184], ["Ga", 0.8333, 0.6667, 0.4184], ["Ga", 0.8333, 0.1667, 0.4184], ["N", 0.1667, 0.6667, 0.4067], ["N", 0.3333, 1.0, 0.4067], ["N", 0.1667, 0.1667, 0.4067], ["N", 0.3333, 0.5, 0.4067], ["N", 0.5, 0.8333, 0.4067], ["N", 0.5, 0.3333, 0.4067], ["N", 0.6667, 0.6667, 0.4067], ["N", 0.8333, 1.0, 0.4067], ["N", 0.6667, 0.1667, 0.4067], ["N", 0.8333, 0.5, 0.4067], ["N", 0.0, 0.8333, 0.4067], ["N", 1.0, 0.3333, 0.4067], ["Ga", 0.1667, 0.6667, 0.3709], ["Ga", 0.3333, 1.0, 0.3709], ["Ga", 0.1667, 0.1667, 0.3709], ["Ga", 0.3333, 0.5, 0.3709], ["Ga", 0.5, 0.8333, 0.3709], ["Ga", 0.5, 0.3333, 0.3709], ["Ga", 0.6667, 0.6667, 0.3709], ["Ga", 0.8333, 1.0, 0.3709], ["Ga", 0.6667, 0.1667, 0.3709], ["Ga", 0.8333, 0.5, 0.3709], ["Ga", 0.0, 0.8333, 0.3709], ["Ga", 1.0, 0.3333, 0.3709], ["N", 0.0, 0.5, 0.3592], ["N", 0.1667, 0.8333, 0.3592], ["N", 0.0, 0.0, 0.3592], ["N", 0.1667, 0.3333, 0.3592], ["N", 0.3333, 0.6667, 0.3592], ["N", 0.3333, 0.1667, 0.3592], ["N", 0.5, 0.5, 0.3592], ["N", 0.6667, 0.8333, 0.3592], ["N", 0.5, 0.0, 0.3592], ["N", 0.6667, 0.3333, 0.3592], ["N", 0.8333, 0.6667, 0.3592], ["N", 0.8333, 0.1667, 0.3592], ["Ga", 0.0, 0.5, 0.3234], ["Ga", 0.1667, 0.8333, 0.3234], ["Ga", 0.0, 0.0, 0.3234], ["Ga", 0.1667, 0.3333, 0.3234], ["Ga", 0.3333, 0.6667, 0.3234], ["Ga", 0.3333, 0.1667, 0.3234], ["Ga", 0.5, 0.5, 0.3234], ["Ga", 0.6667, 0.8333, 0.3234], ["Ga", 0.5, 0.0, 0.3234], ["Ga", 0.6667, 0.3333, 0.3234], ["Ga", 0.8333, 0.6667, 0.3234], ["Ga", 0.8333, 0.1667, 0.3234], ["N", 0.1667, 0.6667, 0.3116], ["N", 0.3333, 1.0, 0.3116], ["N", 0.1667, 0.1667, 0.3116], ["N", 0.3333, 0.5, 0.3116], ["N", 0.5, 0.8333, 0.3116], ["N", 0.5, 0.3333, 0.3116], ["N", 0.6667, 0.6667, 0.3116], ["N", 0.8333, 1.0, 0.3116], ["N", 0.6667, 0.1667, 0.3116], ["N", 0.8333, 0.5, 0.3116], ["N", 0.0, 0.8333, 0.3116], ["N", 1.0, 0.3333, 0.3116], ["H", 0.3333, 1.0, 0.293], ["H", 0.1667, 0.1667, 0.293], ["H", 0.3333, 0.5, 0.293], ["H", 0.5, 0.8333, 0.293], ["H", 0.6667, 0.6667, 0.293], ["H", 0.6667, 0.1667, 0.293], ["H", 0.8333, 0.5, 0.293], ["H", 0.0, 0.8333, 0.293], ["H", 1.0, 0.3333, 0.293], ["Ga", 0.0043, 0.5002, 0.9986], ["Ga", 0.1639, 0.832, 0.9965], ["Ga", 0.0069, 0.9978, 0.0084], ["Ga", 0.1547, 0.3216, 0.9979], ["Ga", 0.336, 0.6752, 0.9979], ["Ga", 0.3509, 0.1732, 0.9963], ["Ga", 0.4956, 0.5065, 0.9963], ["Ga", 0.6726, 0.8543, 0.9997], ["Ga", 0.4981, 0.9974, 0.0098], ["Ga", 0.6782, 0.3299, 0.9992], ["Ga", 0.8241, 0.6602, 0.9979], ["Ga", 0.8163, 0.1442, 0.0024], ["N", 0.1683, 0.6704, 0.0108], ["N", 0.3302, 0.9994, 0.0111], ["N", 0.1773, 0.1665, 0.0107], ["N", 0.3234, 0.4966, 0.0095], ["N", 0.5012, 0.8318, 0.0136], ["N", 0.5103, 0.3423, 0.0097], ["N", 0.6625, 0.6757, 0.0095], ["N", 0.8425, 0.9977, 0.0152], ["N", 0.6644, 0.1643, 0.0147], ["N", 0.8376, 0.5011, 0.0113], ["N", 0.9962, 0.8251, 0.0114], ["N", 0.988, 0.3218, 0.0107], ["Ga", 0.1672, 0.6672, 0.0465], ["Ga", 0.3288, 0.9999, 0.0477], ["Ga", 0.1712, 0.1704, 0.0477], ["Ga", 0.3326, 0.4999, 0.046], ["Ga", 0.4997, 0.8295, 0.049], ["Ga", 0.5021, 0.3356, 0.046], ["Ga", 0.6659, 0.6673, 0.0461], ["Ga", 0.8326, 0.9993, 0.0499], ["Ga", 0.6687, 0.1696, 0.0496], ["Ga", 0.8344, 0.5003, 0.0468], ["Ga", 0.999, 0.8284, 0.0478], ["Ga", 0.9992, 0.3329, 0.0468], ["N", 0.0, 0.5, 0.0592], ["N", 0.1667, 0.8333, 0.0592], ["N", 0.0, 0.0, 0.0592], ["N", 0.1667, 0.3333, 0.0592], ["N", 0.3333, 0.6667, 0.0592], ["N", 0.3333, 0.1667, 0.0592], ["N", 0.5, 0.5, 0.0592], ["N", 0.6667, 0.8333, 0.0592], ["N", 0.5, 0.0, 0.0592], ["N", 0.6667, 0.3333, 0.0592], ["N", 0.8333, 0.6667, 0.0592], ["N", 0.8333, 0.1667, 0.0592], ["Ga", 0.0, 0.5, 0.0951], ["Ga", 0.1667, 0.8333, 0.0951], ["Ga", 0.0, 0.0, 0.0951], ["Ga", 0.1667, 0.3333, 0.0951], ["Ga", 0.3333, 0.6667, 0.0951], ["Ga", 0.3333, 0.1667, 0.0951], ["Ga", 0.5, 0.5, 0.0951], ["Ga", 0.6667, 0.8333, 0.0951], ["Ga", 0.5, 0.0, 0.0951], ["Ga", 0.6667, 0.3333, 0.0951], ["Ga", 0.8333, 0.6667, 0.0951], ["Ga", 0.8333, 0.1667, 0.0951], ["N", 0.1667, 0.6667, 0.1068], ["N", 0.3333, 1.0, 0.1068], ["N", 0.1667, 0.1667, 0.1068], ["N", 0.3333, 0.5, 0.1068], ["N", 0.5, 0.8333, 0.1068], ["N", 0.5, 0.3333, 0.1068], ["N", 0.6667, 0.6667, 0.1068], ["N", 0.8333, 1.0, 0.1068], ["N", 0.6667, 0.1667, 0.1068], ["N", 0.8333, 0.5, 0.1068], ["N", 0.0, 0.8333, 0.1068], ["N", 1.0, 0.3333, 0.1068], ["Ga", 0.1667, 0.6667, 0.1426], ["Ga", 0.3333, 1.0, 0.1426], ["Ga", 0.1667, 0.1667, 0.1426], ["Ga", 0.3333, 0.5, 0.1426], ["Ga", 0.5, 0.8333, 0.1426], ["Ga", 0.5, 0.3333, 0.1426], ["Ga", 0.6667, 0.6667, 0.1426], ["Ga", 0.8333, 1.0, 0.1426], ["Ga", 0.6667, 0.1667, 0.1426], ["Ga", 0.8333, 0.5, 0.1426], ["Ga", 0.0, 0.8333, 0.1426], ["Ga", 1.0, 0.3333, 0.1426], ["N", 0.0, 0.5, 0.1543], ["N", 0.1667, 0.8333, 0.1543], ["N", 0.0, 0.0, 0.1543], ["N", 0.1667, 0.3333, 0.1543], ["N", 0.3333, 0.6667, 0.1543], ["N", 0.3333, 0.1667, 0.1543], ["N", 0.5, 0.5, 0.1543], ["N", 0.6667, 0.8333, 0.1543], ["N", 0.5, 0.0, 0.1543], ["N", 0.6667, 0.3333, 0.1543], ["N", 0.8333, 0.6667, 0.1543], ["N", 0.8333, 0.1667, 0.1543], ["Ga", 0.0, 0.5, 0.1901], ["Ga", 0.1667, 0.8333, 0.1901], ["Ga", 0.0, 0.0, 0.1901], ["Ga", 0.1667, 0.3333, 0.1901], ["Ga", 0.3333, 0.6667, 0.1901], ["Ga", 0.3333, 0.1667, 0.1901], ["Ga", 0.5, 0.5, 0.1901], ["Ga", 0.6667, 0.8333, 0.1901], ["Ga", 0.5, 0.0, 0.1901], ["Ga", 0.6667, 0.3333, 0.1901], ["Ga", 0.8333, 0.6667, 0.1901], ["Ga", 0.8333, 0.1667, 0.1901], ["N", 0.1667, 0.6667, 0.2018], ["N", 0.3333, 1.0, 0.2018], ["N", 0.1667, 0.1667, 0.2018], ["N", 0.3333, 0.5, 0.2018], ["N", 0.5, 0.8333, 0.2018], ["N", 0.5, 0.3333, 0.2018], ["N", 0.6667, 0.6667, 0.2018], ["N", 0.8333, 1.0, 0.2018], ["N", 0.6667, 0.1667, 0.2018], ["N", 0.8333, 0.5, 0.2018], ["N", 0.0, 0.8333, 0.2018], ["N", 1.0, 0.3333, 0.2018], ["H", 0.3333, 1.0, 0.2205], ["H", 0.1667, 0.1667, 0.2205], ["H", 0.3333, 0.5, 0.2205], ["H", 0.5, 0.8333, 0.2205], ["H", 0.6667, 0.6667, 0.2205], ["H", 0.6667, 0.1667, 0.2205], ["H", 0.8333, 0.5, 0.2205], ["H", 0.0, 0.8333, 0.2205], ["H", 1.0, 0.3333, 0.2205], ["O", 0.7963, 0.629, 0.9653], ["Ca", 0.6477, 0.2216, 0.6181], ["O", 0.4779, 0.506, 0.963], ["O", 0.627, 0.3336, 0.7652], ["O", 0.686, 0.2494, 0.6581], ["O", 0.405, 0.7915, 0.6642], ["Ca", 0.5088, 0.5109, 0.8059], ["Ba", 0.5696, 0.4497, 0.643], ["Ba", 0.6701, 0.3239, 0.8085], ["Ca", 0.3116, 0.4951, 0.5794], ["Ba", 0.7399, 0.3056, 0.8925], ["Ca", 0.8977, 0.7177, 0.6231], ["Ba", 0.8985, 0.7671, 0.8212], ["O", 0.4694, 0.6301, 0.7776], ["O", 0.5574, 0.0334, 0.7211], ["O", 0.8995, 0.0647, 0.6752], ["O", 0.2274, 0.0035, 0.7685], ["O", 0.4021, 0.3789, 0.7295], ["O", 0.3337, 0.4325, 0.6563], ["O", 0.769, 0.4783, 0.6087], ["O", 0.6754, 0.5374, 0.8328], ["Ba", 0.3306, 0.8155, 0.7047], ["O", 0.6447, 0.4754, 0.6919], ["Ba", 0.2064, 0.579, 0.8101], ["O", 0.7155, 0.0087, 0.9763], ["Ca", 0.8452, 0.0836, 0.9], ["O", 0.8502, 0.1992, 0.5496], ["Ca", 0.204, 0.2766, 0.8156], ["Ba", 0.6766, 0.966, 0.5746], ["Ca", 0.866, 0.1151, 0.8243], ["Ba", 0.2221, 0.2288, 0.6259], ["O", 0.1053, 0.7449, 0.811], ["Ca", 0.5285, 0.532, 0.863], ["O", 0.3851, 0.1751, 0.9635], ["O", 0.4365, 0.0726, 0.6034], ["O", 0.9083, 0.9506, 0.9202], ["O", 0.0347, 0.7504, 0.6561], ["Ba", 0.6878, 0.7213, 0.9283], ["Ca", 0.3757, 0.2424, 0.7624], ["Ba", 0.2751, 0.9292, 0.6414], ["Ba", 0.9747, 0.6371, 0.9384], ["O", 0.8741, 0.662, 0.548], ["O", 0.0211, 0.0276, 0.5482], ["O", 0.6977, 0.4779, 0.9145], ["O", 0.8627, 0.797, 0.7753], ["O", 0.3656, 0.4925, 0.8351], ["O", 0.4725, 0.9819, 0.548], ["Ca", 0.6789, 0.1727, 0.7519], ["Ca", 0.8712, 0.2099, 0.6512], ["O", 0.2317, 0.336, 0.5471], ["O", 0.724, 0.702, 0.6507], ["Ba", 0.4988, 0.6066, 0.6936], ["O", 0.2875, 0.13, 0.6674], ["O", 0.9302, 0.3068, 0.9144], ["Ca", 0.0354, 0.4558, 0.7209], ["Ba", 0.1224, 0.0608, 0.9456], ["Ca", 0.8988, 0.2729, 0.9534], ["Ba", 0.1752, 0.272, 0.6911], ["Ba", 0.6381, 0.5718, 0.5756], ["O", 0.5321, 0.6645, 0.5386], ["O", 0.6504, 0.3511, 0.5497], ["O", 0.7878, 0.8096, 0.5941], ["O", 0.4143, 0.2696, 0.8055], ["Ca", 0.042, 0.0274, 0.774], ["O", 0.0313, 0.3936, 0.6743], ["Ca", 0.3016, 0.4882, 0.7514], ["Ba", 0.6184, 0.8412, 0.6332], ["O", 0.108, 0.2698, 0.9656], ["O", 0.0263, 0.3301, 0.8159], ["O", 0.2743, 0.5756, 0.7156], ["O", 0.706, 0.2889, 0.9675], ["Ca", 0.5928, 0.3945, 0.9507], ["Ba", 0.0642, 0.7257, 0.7613], ["O", 0.1078, 0.5163, 0.764], ["O", 0.4139, 0.3749, 0.5969], ["O", 0.0416, 0.0434, 0.8158], ["Ba", 0.2183, 0.563, 0.6421], ["O", 0.7468, 0.1149, 0.7884], ["Ba", 0.4065, 0.1838, 0.5676], ["O", 0.7055, 0.8203, 0.7176], ["Ba", 0.4927, 0.9997, 0.9507], ["O", 0.0994, 0.8298, 0.6001], ["O", 0.886, 0.2261, 0.7345], ["O", 0.1202, 0.3606, 0.6014], ["Ba", 0.5291, 0.8837, 0.8742], ["O", 0.7617, 0.0685, 0.8607], ["Ba", 0.508, 0.2127, 0.6933], ["Ba", 0.2661, 0.5059, 0.9437], ["Ca", 0.0346, 0.2127, 0.5685], ["Ca", 0.9696, 0.8505, 0.5717], ["Ba", 0.2799, 0.0004, 0.8111], ["O", 0.9507, 0.6029, 0.7204], ["O", 0.1672, 0.5745, 0.5408], ["O", 0.6144, 0.0438, 0.9106], ["O", 0.1458, 0.8553, 0.9641], ["Ba", 0.6642, 0.849, 0.763], ["Ba", 0.2947, 0.8142, 0.5788], ["Ba", 0.8911, 0.4485, 0.5715], ["Ca", 0.7598, 0.0438, 0.7072], ["Ba", 0.6965, 0.5459, 0.7365], ["O", 0.1766, 0.2674, 0.7732], ["Ba", 0.8777, 0.5121, 0.6748], ["Ba", 0.9, 0.8398, 0.6839], ["O", 0.0356, 0.4971, 0.9657], ["Ca", 0.9821, 0.2927, 0.7741], ["O", 0.3765, 0.7306, 0.966], ["O", 0.5564, 0.6961, 0.8884], ["O", 0.7605, 0.1048, 0.6134], ["O", 0.4173, 0.7078, 0.5996]]}, "structure_after_r2scan": {"lattice_angstrom": [[9.567, 5.524, 0.0], [-9.567, 5.524, 0.0], [0.0, 0.0, 54.643]], "sites_fractional": [["Ga", 0.0277, 0.5103, 0.5143], ["Ga", 0.1688, 0.8392, 0.5063], ["Ga", 0.0011, 0.0018, 0.5159], ["Ga", 0.1798, 0.3379, 0.5145], ["Ga", 0.3224, 0.6596, 0.5156], ["Ga", 0.3333, 0.1753, 0.506], ["Ga", 0.5026, 0.5203, 0.5136], ["Ga", 0.6494, 0.8091, 0.5136], ["Ga", 0.5019, 0.0017, 0.5163], ["Ga", 0.671, 0.338, 0.5176], ["Ga", 0.8426, 0.6626, 0.5154], ["Ga", 0.8334, 0.1696, 0.5165], ["N", 0.1731, 0.678, 0.4989], ["N", 0.3378, 0.0079, 0.5014], ["N", 0.1622, 0.1652, 0.5005], ["N", 0.3339, 0.5053, 0.5006], ["N", 0.4931, 0.8305, 0.503], ["N", 0.5032, 0.3447, 0.5031], ["N", 0.6803, 0.6643, 0.5004], ["N", 0.8254, 0.9923, 0.5048], ["N", 0.6665, 0.1695, 0.5034], ["N", 0.8462, 0.497, 0.5036], ["N", 0.0005, 0.837, 0.5018], ["N", 0.0075, 0.3332, 0.5031], ["Ga", 0.1672, 0.6656, 0.4643], ["Ga", 0.3361, 0.0008, 0.4648], ["Ga", 0.1632, 0.1665, 0.4652], ["Ga", 0.3331, 0.5007, 0.4658], ["Ga", 0.4982, 0.8324, 0.467], ["Ga", 0.5045, 0.3386, 0.4662], ["Ga", 0.669, 0.6668, 0.4656], ["Ga", 0.8312, 0.9989, 0.4678], ["Ga", 0.6674, 0.1677, 0.4675], ["Ga", 0.8355, 0.4993, 0.4675], ["Ga", 0.9968, 0.8334, 0.4658], ["Ga", 0.0005, 0.3328, 0.4671], ["N", 0.0, 0.5, 0.4542], ["N", 0.1667, 0.8333, 0.4542], ["N", 0.0, 0.0, 0.4542], ["N", 0.1667, 0.3333, 0.4542], ["N", 0.3333, 0.6667, 0.4542], ["N", 0.3333, 0.1667, 0.4542], ["N", 0.5, 0.5, 0.4542], ["N", 0.6667, 0.8333, 0.4542], ["N", 0.5, 0.0, 0.4542], ["N", 0.6667, 0.3333, 0.4542], ["N", 0.8333, 0.6667, 0.4542], ["N", 0.8333, 0.1667, 0.4542], ["Ga", 0.0, 0.5, 0.4184], ["Ga", 0.1667, 0.8333, 0.4184], ["Ga", 0.0, 0.0, 0.4184], ["Ga", 0.1667, 0.3333, 0.4184], ["Ga", 0.3333, 0.6667, 0.4184], ["Ga", 0.3333, 0.1667, 0.4184], ["Ga", 0.5, 0.5, 0.4184], ["Ga", 0.6667, 0.8333, 0.4184], ["Ga", 0.5, 0.0, 0.4184], ["Ga", 0.6667, 0.3333, 0.4184], ["Ga", 0.8333, 0.6667, 0.4184], ["Ga", 0.8333, 0.1667, 0.4184], ["N", 0.1667, 0.6667, 0.4067], ["N", 0.3333, 1.0, 0.4067], ["N", 0.1667, 0.1667, 0.4067], ["N", 0.3333, 0.5, 0.4067], ["N", 0.5, 0.8333, 0.4067], ["N", 0.5, 0.3333, 0.4067], ["N", 0.6667, 0.6667, 0.4067], ["N", 0.8333, 1.0, 0.4067], ["N", 0.6667, 0.1667, 0.4067], ["N", 0.8333, 0.5, 0.4067], ["N", 0.0, 0.8333, 0.4067], ["N", 1.0, 0.3333, 0.4067], ["Ga", 0.1667, 0.6667, 0.3709], ["Ga", 0.3333, 1.0, 0.3709], ["Ga", 0.1667, 0.1667, 0.3709], ["Ga", 0.3333, 0.5, 0.3709], ["Ga", 0.5, 0.8333, 0.3709], ["Ga", 0.5, 0.3333, 0.3709], ["Ga", 0.6667, 0.6667, 0.3709], ["Ga", 0.8333, 1.0, 0.3709], ["Ga", 0.6667, 0.1667, 0.3709], ["Ga", 0.8333, 0.5, 0.3709], ["Ga", 0.0, 0.8333, 0.3709], ["Ga", 1.0, 0.3333, 0.3709], ["N", 0.0, 0.5, 0.3592], ["N", 0.1667, 0.8333, 0.3592], ["N", 0.0, 0.0, 0.3592], ["N", 0.1667, 0.3333, 0.3592], ["N", 0.3333, 0.6667, 0.3592], ["N", 0.3333, 0.1667, 0.3592], ["N", 0.5, 0.5, 0.3592], ["N", 0.6667, 0.8333, 0.3592], ["N", 0.5, 0.0, 0.3592], ["N", 0.6667, 0.3333, 0.3592], ["N", 0.8333, 0.6667, 0.3592], ["N", 0.8333, 0.1667, 0.3592], ["Ga", 0.0, 0.5, 0.3234], ["Ga", 0.1667, 0.8333, 0.3234], ["Ga", 0.0, 0.0, 0.3234], ["Ga", 0.1667, 0.3333, 0.3234], ["Ga", 0.3333, 0.6667, 0.3234], ["Ga", 0.3333, 0.1667, 0.3234], ["Ga", 0.5, 0.5, 0.3234], ["Ga", 0.6667, 0.8333, 0.3234], ["Ga", 0.5, 0.0, 0.3234], ["Ga", 0.6667, 0.3333, 0.3234], ["Ga", 0.8333, 0.6667, 0.3234], ["Ga", 0.8333, 0.1667, 0.3234], ["N", 0.1667, 0.6667, 0.3116], ["N", 0.3333, 1.0, 0.3116], ["N", 0.1667, 0.1667, 0.3116], ["N", 0.3333, 0.5, 0.3116], ["N", 0.5, 0.8333, 0.3116], ["N", 0.5, 0.3333, 0.3116], ["N", 0.6667, 0.6667, 0.3116], ["N", 0.8333, 1.0, 0.3116], ["N", 0.6667, 0.1667, 0.3116], ["N", 0.8333, 0.5, 0.3116], ["N", 0.0, 0.8333, 0.3116], ["N", 1.0, 0.3333, 0.3116], ["H", 0.3333, 1.0, 0.293], ["H", 0.1667, 0.1667, 0.293], ["H", 0.3333, 0.5, 0.293], ["H", 0.5, 0.8333, 0.293], ["H", 0.6667, 0.6667, 0.293], ["H", 0.6667, 0.1667, 0.293], ["H", 0.8333, 0.5, 0.293], ["H", 0.0, 0.8333, 0.293], ["H", 1.0, 0.3333, 0.293], ["Ga", 0.0029, 0.5, 0.9982], ["Ga", 0.1614, 0.8303, 0.996], ["Ga", 0.0052, 0.9977, 0.0083], ["Ga", 0.1536, 0.3225, 0.9971], ["Ga", 0.3346, 0.674, 0.9977], ["Ga", 0.3467, 0.1726, 0.9963], ["Ga", 0.4937, 0.5061, 0.9968], ["Ga", 0.6712, 0.854, 0.9997], ["Ga", 0.4977, 0.9977, 0.009], ["Ga", 0.6764, 0.3302, 0.999], ["Ga", 0.822, 0.6597, 0.9977], ["Ga", 0.816, 0.1443, 0.0021], ["N", 0.167, 0.6697, 0.0107], ["N", 0.329, 0.9988, 0.0109], ["N", 0.175, 0.167, 0.0107], ["N", 0.3218, 0.4963, 0.0097], ["N", 0.4999, 0.8318, 0.0135], ["N", 0.5083, 0.3412, 0.0097], ["N", 0.6613, 0.6754, 0.0098], ["N", 0.841, 0.9977, 0.0152], ["N", 0.6641, 0.1646, 0.0144], ["N", 0.8363, 0.5011, 0.0112], ["N", 0.9949, 0.825, 0.0112], ["N", 0.9874, 0.322, 0.0105], ["Ga", 0.1669, 0.6671, 0.0463], ["Ga", 0.3288, 0.9998, 0.0474], ["Ga", 0.1711, 0.1707, 0.0475], ["Ga", 0.3319, 0.4998, 0.0459], ["Ga", 0.4994, 0.8297, 0.0487], ["Ga", 0.502, 0.3355, 0.0459], ["Ga", 0.6656, 0.6674, 0.0461], ["Ga", 0.8325, 0.9994, 0.0498], ["Ga", 0.6684, 0.1694, 0.0493], ["Ga", 0.8344, 0.5002, 0.0466], ["Ga", 0.9988, 0.8283, 0.0476], ["Ga", 0.999, 0.3329, 0.0465], ["N", 0.0, 0.5, 0.0592], ["N", 0.1667, 0.8333, 0.0592], ["N", 0.0, 0.0, 0.0592], ["N", 0.1667, 0.3333, 0.0592], ["N", 0.3333, 0.6667, 0.0592], ["N", 0.3333, 0.1667, 0.0592], ["N", 0.5, 0.5, 0.0592], ["N", 0.6667, 0.8333, 0.0592], ["N", 0.5, 0.0, 0.0592], ["N", 0.6667, 0.3333, 0.0592], ["N", 0.8333, 0.6667, 0.0592], ["N", 0.8333, 0.1667, 0.0592], ["Ga", 0.0, 0.5, 0.0951], ["Ga", 0.1667, 0.8333, 0.0951], ["Ga", 0.0, 0.0, 0.0951], ["Ga", 0.1667, 0.3333, 0.0951], ["Ga", 0.3333, 0.6667, 0.0951], ["Ga", 0.3333, 0.1667, 0.0951], ["Ga", 0.5, 0.5, 0.0951], ["Ga", 0.6667, 0.8333, 0.0951], ["Ga", 0.5, 0.0, 0.0951], ["Ga", 0.6667, 0.3333, 0.0951], ["Ga", 0.8333, 0.6667, 0.0951], ["Ga", 0.8333, 0.1667, 0.0951], ["N", 0.1667, 0.6667, 0.1068], ["N", 0.3333, 1.0, 0.1068], ["N", 0.1667, 0.1667, 0.1068], ["N", 0.3333, 0.5, 0.1068], ["N", 0.5, 0.8333, 0.1068], ["N", 0.5, 0.3333, 0.1068], ["N", 0.6667, 0.6667, 0.1068], ["N", 0.8333, 1.0, 0.1068], ["N", 0.6667, 0.1667, 0.1068], ["N", 0.8333, 0.5, 0.1068], ["N", 0.0, 0.8333, 0.1068], ["N", 1.0, 0.3333, 0.1068], ["Ga", 0.1667, 0.6667, 0.1426], ["Ga", 0.3333, 1.0, 0.1426], ["Ga", 0.1667, 0.1667, 0.1426], ["Ga", 0.3333, 0.5, 0.1426], ["Ga", 0.5, 0.8333, 0.1426], ["Ga", 0.5, 0.3333, 0.1426], ["Ga", 0.6667, 0.6667, 0.1426], ["Ga", 0.8333, 1.0, 0.1426], ["Ga", 0.6667, 0.1667, 0.1426], ["Ga", 0.8333, 0.5, 0.1426], ["Ga", 0.0, 0.8333, 0.1426], ["Ga", 1.0, 0.3333, 0.1426], ["N", 0.0, 0.5, 0.1543], ["N", 0.1667, 0.8333, 0.1543], ["N", 0.0, 0.0, 0.1543], ["N", 0.1667, 0.3333, 0.1543], ["N", 0.3333, 0.6667, 0.1543], ["N", 0.3333, 0.1667, 0.1543], ["N", 0.5, 0.5, 0.1543], ["N", 0.6667, 0.8333, 0.1543], ["N", 0.5, 0.0, 0.1543], ["N", 0.6667, 0.3333, 0.1543], ["N", 0.8333, 0.6667, 0.1543], ["N", 0.8333, 0.1667, 0.1543], ["Ga", 0.0, 0.5, 0.1901], ["Ga", 0.1667, 0.8333, 0.1901], ["Ga", 0.0, 0.0, 0.1901], ["Ga", 0.1667, 0.3333, 0.1901], ["Ga", 0.3333, 0.6667, 0.1901], ["Ga", 0.3333, 0.1667, 0.1901], ["Ga", 0.5, 0.5, 0.1901], ["Ga", 0.6667, 0.8333, 0.1901], ["Ga", 0.5, 0.0, 0.1901], ["Ga", 0.6667, 0.3333, 0.1901], ["Ga", 0.8333, 0.6667, 0.1901], ["Ga", 0.8333, 0.1667, 0.1901], ["N", 0.1667, 0.6667, 0.2018], ["N", 0.3333, 1.0, 0.2018], ["N", 0.1667, 0.1667, 0.2018], ["N", 0.3333, 0.5, 0.2018], ["N", 0.5, 0.8333, 0.2018], ["N", 0.5, 0.3333, 0.2018], ["N", 0.6667, 0.6667, 0.2018], ["N", 0.8333, 1.0, 0.2018], ["N", 0.6667, 0.1667, 0.2018], ["N", 0.8333, 0.5, 0.2018], ["N", 0.0, 0.8333, 0.2018], ["N", 1.0, 0.3333, 0.2018], ["H", 0.3333, 1.0, 0.2205], ["H", 0.1667, 0.1667, 0.2205], ["H", 0.3333, 0.5, 0.2205], ["H", 0.5, 0.8333, 0.2205], ["H", 0.6667, 0.6667, 0.2205], ["H", 0.6667, 0.1667, 0.2205], ["H", 0.8333, 0.5, 0.2205], ["H", 0.0, 0.8333, 0.2205], ["H", 1.0, 0.3333, 0.2205], ["O", 0.7898, 0.6293, 0.9653], ["Ca", 0.597, 0.1973, 0.6179], ["O", 0.4744, 0.506, 0.9636], ["O", 0.5904, 0.2918, 0.7688], ["O", 0.6252, 0.2242, 0.6584], ["O", 0.348, 0.766, 0.6642], ["Ca", 0.4739, 0.4631, 0.8128], ["Ba", 0.5374, 0.425, 0.6445], ["Ba", 0.6511, 0.2921, 0.8109], ["Ca", 0.3047, 0.5057, 0.5765], ["Ba", 0.7062, 0.2992, 0.8909], ["Ca", 0.867, 0.6874, 0.6246], ["Ba", 0.8836, 0.7359, 0.827], ["O", 0.4201, 0.5815, 0.7853], ["O", 0.5046, 0.9926, 0.7226], ["O", 0.8293, 0.0198, 0.6786], ["O", 0.203, 0.9645, 0.7711], ["O", 0.385, 0.3588, 0.7349], ["O", 0.2999, 0.4187, 0.6555], ["O", 0.7358, 0.4514, 0.61], ["O", 0.6467, 0.5063, 0.8401], ["Ba", 0.2765, 0.7655, 0.7062], ["O", 0.6093, 0.4457, 0.6941], ["Ba", 0.1787, 0.5338, 0.8148], ["O", 0.7137, 0.0079, 0.9762], ["Ca", 0.8135, 0.0762, 0.9005], ["O", 0.848, 0.1867, 0.5496], ["Ca", 0.1642, 0.223, 0.8205], ["Ba", 0.6726, 0.9431, 0.5768], ["Ca", 0.8197, 0.0726, 0.8277], ["Ba", 0.2034, 0.2288, 0.6242], ["O", 0.1033, 0.7274, 0.8159], ["Ca", 0.499, 0.5075, 0.87], ["O", 0.3735, 0.1732, 0.9633], ["O", 0.3702, 0.0738, 0.6049], ["O", 0.8899, 0.9531, 0.9209], ["O", 0.9964, 0.7213, 0.659], ["Ba", 0.6711, 0.7202, 0.9308], ["Ca", 0.3444, 0.2091, 0.7664], ["Ba", 0.2323, 0.9107, 0.6442], ["Ba", 0.9589, 0.6261, 0.9378], ["O", 0.8701, 0.6628, 0.5479], ["O", 0.0413, 0.0227, 0.5485], ["O", 0.6666, 0.4706, 0.9137], ["O", 0.8352, 0.7474, 0.7804], ["O", 0.3303, 0.443, 0.8419], ["O", 0.464, 0.9827, 0.5483], ["Ca", 0.6265, 0.1233, 0.755], ["Ca", 0.7944, 0.1597, 0.6538], ["O", 0.2417, 0.3357, 0.5453], ["O", 0.691, 0.6733, 0.6512], ["Ba", 0.4498, 0.5561, 0.6978], ["O", 0.2329, 0.1105, 0.668], ["O", 0.8966, 0.3018, 0.9137], ["Ca", 0.9897, 0.4119, 0.7288], ["Ba", 0.1068, 0.0543, 0.9456], ["Ca", 0.8925, 0.2733, 0.9527], ["Ba", 0.1127, 0.2408, 0.6882], ["Ba", 0.6347, 0.5654, 0.5765], ["O", 0.5329, 0.6618, 0.5386], ["O", 0.6453, 0.353, 0.5498], ["O", 0.7972, 0.8071, 0.5947], ["O", 0.3782, 0.2207, 0.8103], ["Ca", 0.0143, 0.9818, 0.7792], ["O", 0.9823, 0.3507, 0.6677], ["Ca", 0.2641, 0.4452, 0.7557], ["Ba", 0.5666, 0.8048, 0.637], ["O", 0.1057, 0.2719, 0.9649], ["O", 0.9877, 0.2871, 0.8197], ["O", 0.2191, 0.5176, 0.7185], ["O", 0.6988, 0.2895, 0.9673], ["Ca", 0.5783, 0.3874, 0.9505], ["Ba", 0.0305, 0.6857, 0.7658], ["O", 0.0638, 0.467, 0.7688], ["O", 0.3954, 0.3796, 0.5953], ["O", 0.9793, 0.0002, 0.8192], ["Ba", 0.1662, 0.536, 0.6401], ["O", 0.6897, 0.0773, 0.7935], ["Ba", 0.3891, 0.1952, 0.5659], ["O", 0.6563, 0.7689, 0.7239], ["Ba", 0.4805, 0.9976, 0.9513], ["O", 0.0586, 0.7447, 0.5998], ["O", 0.8361, 0.1784, 0.7392], ["O", 0.0992, 0.3704, 0.5961], ["Ba", 0.484, 0.8559, 0.8774], ["O", 0.7121, 0.0291, 0.8634], ["Ba", 0.4578, 0.1812, 0.695], ["Ba", 0.2746, 0.5132, 0.9415], ["Ca", 0.0403, 0.2125, 0.5658], ["Ca", 0.9761, 0.8394, 0.5731], ["Ba", 0.3082, 0.9589, 0.8086], ["O", 0.9232, 0.5685, 0.7239], ["O", 0.173, 0.5732, 0.5407], ["O", 0.5784, 0.0364, 0.9106], ["O", 0.14, 0.8493, 0.9636], ["Ba", 0.6305, 0.7932, 0.7696], ["Ba", 0.2962, 0.8265, 0.5813], ["Ba", 0.8996, 0.4537, 0.5768], ["Ca", 0.7049, 0.9897, 0.7124], ["Ba", 0.6648, 0.5084, 0.7392], ["O", 0.1401, 0.2221, 0.7774], ["Ba", 0.8442, 0.4797, 0.6777], ["Ba", 0.8526, 0.8032, 0.6854], ["O", 0.0287, 0.4963, 0.9652], ["Ca", 0.9413, 0.2423, 0.7786], ["O", 0.3753, 0.7292, 0.9659], ["O", 0.4893, 0.6592, 0.897], ["O", 0.6905, 0.061, 0.6165], ["O", 0.4267, 0.7158, 0.5965]]}, "definitions": "The barrier for holes is the channel's valence edge less the insulator's, and that for electrons is the insulator's conduction edge less the channel's. By our own rule, the glass's valence edge passes over one filled level for every 20 anions, which in oxides usually puts it 0.2 to 0.7 eV under the highest, and with nitrogen can put it further. Its conduction edge passes over up to as many empty levels that are spread over fewer than ten atoms.", "run_times": ["r²SCAN and HSE06 on the channel's crystal (4 atoms): 11 s on 16 vCPUs (Intel Xeon).", "melt, quench and vibrations of the glass with PET-MAD, 6 runs (96 atoms): 1,419 to 2,198 s each on 4 vCPUs (AMD EPYC).", "r²SCAN relaxation of the glass in the DFT code, 6 runs (96 atoms): 370 to 1,364 s each on 16 vCPUs (Intel Xeon).", "levels of the glass in the DFT code, once with HSE06 and twice with dielectric-dependent PBE0, 6 runs (96 atoms): 378 to 647 s each on 16 vCPUs (Intel Xeon).", "melt and quench of the insulator on the channel with PET-MAD, 10 runs (277 atoms): 812 to 1,783 s each on 16 vCPUs (AMD EPYC).", "r²SCAN relaxation of the stack in the DFT code, 10 runs (367 atoms): 680 to 2,554 s each on 16 vCPUs (Intel Xeon)."]}